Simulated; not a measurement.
{"formula": "LaFe4Sb12", "space_group": "Immm", "property": "the elastic constants, and the bulk, shear and Young's moduli", "method": {"name": "small strains, starting from the crystal as relaxed in PBE+U (U = 3.5 eV on Fe)", "program": "our DFT code", "run_in": "PBE+U", "as_run": ["Our DFT code strained the relaxed crystal, in PBE+U."], "in_general": "The cell is strained slightly along each independent direction, its atoms are relaxed, and the elastic constants are read from the stresses, in the ground state's own method and magnetic order. The moduli are Hill's means for a dense polycrystal at 0 K. They say how a perfect crystal gives at first, and nothing of when it yields or breaks. Our DFT code, VASP or ABINIT gives the forces and stresses, and our own scripts fit the constants to them. Outside our DFT code they also relax the atoms, and they correct VASP's stress for its cutoff."}, "notes": ["Our DFT code strained the relaxed crystal, in PBE+U."], "caution": "Some of these results are doubtful; see the notes after them.", "structure": {"cell": {"a": 9.435, "b": 9.486, "c": 9.512}, "sites": [["La", "2a", 0, 0, 0], ["Fe", "8k", 0.25, 0.25, 0.25], ["Sb", "8l", 0, 0.3398, 0.1544], ["Sb", "8m", 0.1566, 0, 0.341], ["Sb", "8n", 0.3395, 0.157, 0]], "relaxed_in": "PBE+U (U = 3.5 eV on Fe)", "starting_structure": "a calculated one from the Materials Project"}, "values": {"bulk_modulus_in_GPa": null, "shear_modulus_in_GPa": null, "Young's_modulus_in_GPa": null}, "notes_on_the_results": {"notes": ["Stiffness: no reliable result. A strained cell lies 0.8 meV per atom higher than it would if its stress were linear in the strain, so the stresses give no reliable elastic constants. That can happen where a strain lets an open shell's orbitals or spins settle into another state, or where the crystal is near an instability.", "A linear fit to the stresses all the same gives, in GPa, C₁₁ = 106, C₁₂ = 21.9, C₁₃ = 21.5, C₂₂ = 111, C₂₃ = 16.6, C₃₃ = 96.6, C₄₄ = 24.2, C₅₅ = 25.0, C₆₆ = 18.9 (atoms relaxed under strains of about 2%, x along a and y in the plane of a and b). Hill's mean of those gives a bulk modulus of 48.0 GPa and a shear modulus of 29.0 GPa. These numbers may be far off, and don't count as results."]}, "run_times": {"this_calculation": ["Our DFT code, PBE+U relaxation in a fixed cell for the elastic constants, 2 runs (17 atoms, 7×7×7 k-mesh, spin-polarised): 11 min (4 steps) and 13 min (5 steps) on 32 vCPUs (AMD EPYC).", "Our DFT code, PBE+U relaxation in a fixed cell for the elastic constants, 5 runs (17 atoms, 7×7×7 k-mesh, spin-polarised): from 7.2 min to 2.9 h (both of those: 5 steps) on 16 vCPUs, summing to 4.1 h.", "Together these used 78 vCPU-hours."]}}